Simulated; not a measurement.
{"formula": "Hf2Co2Ga", "space_group": "Immm", "property": "plasma frequency and Fermi velocity", "method": {"name": "r²SCAN", "program": "The DFT code and BoltzTraP2 26.3.1", "known_error": "In our tests on 28 metals, its plasma frequencies missed the measured ones by 13% in the median and were mostly too high, most of all in the magnets Fe and FeSn, at 1.7 and 2.6 times the measured."}, "notes": ["BoltzTraP2 interpolated the bands from 476 irreducible k-points. The sums over the Fermi surface are at 300 K, without spin–orbit coupling. The plasma frequency is Drude's, unscreened. All electrons are taken to have one mean free path λ, which isn't calculated. Correlations that make electrons heavier are left out.", "These are the figures of the magnetic order that is given, and can change much with that order.", "The remaining notes are on the crystal's structure and ground state.", "r²SCAN puts the magnetic metals Cr, Fe and Co too low in energy beside many of their compounds, so one that has been made can seem unstable, most of all where that element is among its competing phases.", "r²SCAN can give a metal moments that are too large, or that the real one lacks, and can choose the wrong order."], "values": {"plasma_frequency_eV": 3.87, "rms_fermi_velocity_1e5_m_per_s": 3.98, "resistivity_times_mean_free_path_1e-16_ohm_m2": 14.4, "lowest_plasma_frequency_eV": 2.77, "highest_plasma_frequency_eV": 4.6, "resistivity_times_mean_free_path_along_best_axis_1e-16_ohm_m2": 10.7, "resistivity_times_mean_free_path_along_worst_axis_1e-16_ohm_m2": 25.4, "spin_polarisation_of_current_percent": 42}, "structure": {"cell": {"a": 4.014, "b": 5.094, "c": 7.609}, "sites": [["Hf", "4i", 0, 0, 0.293], ["Co", "4g", 0, 0.2822, 0], ["Ga", "2b", 0, 0.5, 0.5]], "relaxed_in": "r²SCAN", "starting_structure": "a calculated one, made by putting other elements into a structure from the Materials Project or the Crystallography Open Database and relaxing it with the learned potential PET-OMat"}, "ground_state": {"method": "r²SCAN", "program": "dft", "energy_above_hull_meV_per_atom": 78, "magnetic_order": "ferromagnetic"}, "notes_on_the_results": {"notes": ["The plasma frequency is 4.60 eV along a, 4.02 along c and 2.77 along b, with a root mean square of 3.87.", "The resistivity times λ is 10.7 × 10⁻¹⁶ Ω m² along a, 13.3 along c and 25.4 along b, with a harmonic mean of 14.4.", "The mean plasma frequency is 3.26 eV for the majority spin and 2.09 eV for the minority spin, which add in squares. In these sums the two spins have 0.35 and 0.21 states per eV and atom, with root-mean-square velocities of 4.23 and 3.52 × 10⁵ m/s. With one relaxation time, the current's spin polarisation is 42%, in favour of the majority spin."]}, "run_times": {"this_property": ["r²SCAN single point with band energies, 2 runs (5 atoms, 1,440 k-points, spin-polarised): 9 s (bands at 152 k-points) and 22 s (bands at 476 k-points) on 16 vCPUs.", "r²SCAN single point with band energies (5 atoms, 1,440 k-points, bands at 320 k-points, spin-polarised): 84 s on 4 vCPUs (Intel Xeon Platinum 8259CL).", "BoltzTraP2, band interpolation and Boltzmann transport, 2 runs (5 atoms): 7 s (9 bands, 152 irreducible k-points) and 9 s (10 bands, 476 irreducible k-points) on 4 vCPUs (AMD EPYC).", "Together these used 15 vCPU-minutes."]}}